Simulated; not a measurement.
{"step": "CH3OH* → CH3* + OH*", "covered_by": "O*, 12 in the cell, or 11.9 a nm²", "face": "Rh(111)", "about": "Part of a network of reactions for the thermal atomic layer deposition of Rh on itself. The slab was cut from the crystal at rev-vdW-DF2's lattice (a = 3.811 Å), and is 6.6 Å thick, with its lowest 50% of atoms held. In rev-vdW-DF2's tests of this slab with Cl, CO and an adatom, a finer k-mesh than the energies' moved an energy of adsorption by up to 0.01 eV (0.6%), a wider cell (where the site was the same) by 0.04 eV (2.1%), and more held layers by 0.06 eV (3.0%), where the percentages are of those energies' mean size. The clean slab has no moment in rev-vdW-DF2, but r²SCAN+rVV10 has a magnetic state that is 3 meV an atom lower, which isn't used.", "method": "Plane-wave PAW DFT in our DFT code. rev-vdW-DF2 made the structures and vibrations, from starts that learned potentials proposed, and r²SCAN+rVV10, optB88-vdW and RPBE are single points on those structures. optB88-vdW is close kin to rev-vdW-DF2, so their agreement shows little. RPBE has no dispersion, so it binds large fragments too weakly, to the slab and to each other. A star marks what is adsorbed. Energies are electronic, with no zero-point energy unless they say so. PET-MAD ran with D3 dispersion. The slab is Rh64, with its lowest 32 atoms held, in a cell of 1.01 nm² by 25 Å, with a dipole correction. Its k-mesh is 2×2 shifted for structures and 3×3 shifted for energies, which are extrapolated from a Gaussian smearing of 0.2 eV. Each energy had a search for lower electronic states. rev-vdW-DF2's also tested for a magnet, and the other methods have spin only where it found one. In a bond or a structure the slab's atoms are marked (s) and the layer's (l), and z is from the slab's highest atom under the layer alone. Atoms count as bonded within 1.22 times the sum of their covalent radii plus 0.1 Å, and hollows of different stacking aren't told apart. Wavenumbers are with the slab held still, so by the reduced mass the stretch of a bond to one of its atoms is too low, by up to about half where that atom is much the lighter. The layer is held still too, so the stretch of a heavy atom's bond to one of its light atoms can be several times too low. The layer's copies are spectators, and whatever the equation names is added to them. Every structure has that same count, which stay whole on the slab but are arranged anew, and its energy is taken against the layer alone, as its own search arranged it, which needn't be the lowest way. What is added can squeeze the spectators into the rest of a small cell, which can cost more than on a wide face at this coverage. Only a metal atom that is added, bare or in a complex, may bond to spectators, and not if one of its ligands is their like. Any other bond to one counts as another species, and so as another step. Whether such a layer would form, or last at a process's temperature, isn't tested here. Each reactant and product is at its lowest found, in a cell of its own with the whole layer.", "the_layer_alone_in_rev-vdW-DF2": {"copies_by_their_bonds": {"O to 3 Rh": 12}}, "search": "The learned potential PET-MAD began 18 scans and 40 guesses with the bonds half made, tried tops in 112 further arrangements of the spectators, and refined the lowest. DFT tried 2 of its lowest paths, and a lower one may exist. Moves between sites, of the spectators too, are taken to be faster than the step.", "known_errors": ["Against 15 barriers of small molecules on Ru, Rh, Ir and NiAl, derived from measurements (three are those of functionals that match molecular beams, one of them RPBE), the mean absolute error was 0.41 eV (46% of the mean size) in rev-vdW-DF2, 0.50 (55%) in r²SCAN+rVV10, 0.35 (39%) in optB88-vdW and 0.16 (18%) in RPBE. On average rev-vdW-DF2 put the 7 from the gas 0.56 eV (77%) too low, the 5 splittings on the surface 0.29 eV (31%) too low and the 3 recombinations 0.28 eV (22%) too high. In rev-vdW-DF2, 29 differences between them of over 0.2 eV (0.87 on average) were 58% off, and 86% had the right sign. So rev-vdW-DF2 missed our pass mark (0.2 eV and 25%, with differences under 50% off and 85% right in sign). RPBE met it. Trends between faces are barely tested. No measured case had a halogen, a precursor or a large ligand, or was on Mo or a silicide.", "That check is of clean faces. Among spectators only two values were checked, water's binding among O on Ru and CO's barrier to burning among O on Rh (with 0.44 of a layer, against the measured 0.5), and the mean absolute error was 0.18 eV (20% of the mean size) in rev-vdW-DF2, 0.33 (37%) in r²SCAN+rVV10, 0.18 (21%) in optB88-vdW and 0.27 (30%) in RPBE. These are too few for a pass.", "A lower arrangement may exist. A fragment that is no step's reactant has seldom had such a start.", "Of 161 random states and tops on covered faces, a search twice as long from another seed found one lower by over 0.1 eV for 29 (18%), by 1.12 eV at most, and only a higher one for 25. It found one for 1 of the 2 that had none.", "In 14 random cases with no spin in the narrower cells, VASP's r²SCAN+rVV10 gave the saddles' heights over their two ends within 0.008 eV of this program's on average (1.0% of their mean size), and 0.04 eV at worst."], "outcome": "The top is a saddle that was converged on DFT's forces, with a negative curvature along its mode. DFT relaxations from its two sides gave the structures before and after it. Those could stop at 0.05 eV/Å, so either may be a shelf and no true minimum.", "top_above_the_reactants_eV": {"covered": {"rev-vdW-DF2": 2.52, "r²SCAN+rVV10": 2.6, "optB88-vdW": 2.5, "RPBE": 2.75, "range": "0.25 eV, 10% of their mean size (0.10 eV without RPBE)"}, "clean": {"rev-vdW-DF2": 1.83, "r²SCAN+rVV10": 1.92, "optB88-vdW": 1.83, "RPBE": 1.99}}, "top_above_the_free_molecule_eV": {"covered": {"rev-vdW-DF2": 1.73, "r²SCAN+rVV10": 1.57, "optB88-vdW": 1.61, "RPBE": 2.64, "range": "1.07 eV, 57% of their mean size (0.16 eV without RPBE)", "signs": "agree"}, "clean": {"rev-vdW-DF2": 1.17, "r²SCAN+rVV10": 1.1, "optB88-vdW": 1.13, "RPBE": 1.96}}, "top_above_the_products_eV": {"covered": {"rev-vdW-DF2": 1.51, "r²SCAN+rVV10": 1.68, "optB88-vdW": 1.47, "RPBE": 1.55, "range": "0.21 eV, 14% of their mean size (0.21 eV without RPBE)"}, "clean": {"rev-vdW-DF2": 2.03, "r²SCAN+rVV10": 2.35, "optB88-vdW": 1.91, "RPBE": 1.76}}, "reaction_energy_eV": {"covered": {"rev-vdW-DF2": 1.0, "r²SCAN+rVV10": 0.92, "optB88-vdW": 1.03, "RPBE": 1.2, "range": "0.28 eV, 27% of their mean size (0.11 eV without RPBE)", "signs": "agree"}, "clean": {"rev-vdW-DF2": -0.21, "r²SCAN+rVV10": -0.43, "optB88-vdW": -0.08, "RPBE": 0.23}}, "rise_of_the_top_from_the_clean_face_eV": {"rev-vdW-DF2": 0.56, "r²SCAN+rVV10": 0.47, "optB88-vdW": 0.48, "RPBE": 0.68, "range": "0.21 eV, 38% of their mean size (0.09 eV without RPBE)", "signs": "agree"}, "rates": {"about": "By transition-state theory, at kT/h over the highest in free energy of the top and the two sides, with no tunnelling, diffusion or count of equivalent paths. Where two fragments meet, a constant is per site, and is to be multiplied by both coverages. The adsorbate's atoms vibrate harmonically on a rigid slab, with imaginary modes and those under 50 cm⁻¹ raised to that, which understates the entropy of what is loosely bound. They leave out the layer's own vibrations and the entropy of its arrangements.", "°C": [200, 300, 400], "forward": {"rev-vdW-DF2_zero_point_change_to_the_top_eV": -0.15, "rev-vdW-DF2_prefactor_over_the_top_at_300_°C_per_s": "5.1e+12", "log10_rate_constant_per_s": {"rev-vdW-DF2": [-12.6, -8.1, -4.9], "r²SCAN+rVV10": [-13.5, -8.9, -5.6], "optB88-vdW": [-12.5, -8.0, -4.9], "RPBE": [-15.2, -10.2, -6.7], "range": [2.7, 2.2, 1.8], "range_without_RPBE": [1.0, 0.9, 0.7]}}, "backward": {"rev-vdW-DF2_zero_point_change_to_the_top_eV": -0.04, "rev-vdW-DF2_prefactor_over_the_top_at_300_°C_per_s": "1.2e+13", "log10_rate_constant_per_s": {"rev-vdW-DF2": [-2.7, 0.1, 2.1], "r²SCAN+rVV10": [-4.4, -1.3, 0.9], "optB88-vdW": [-2.3, 0.5, 2.4], "RPBE": [-3.1, -0.2, 1.8], "range": [2.1, 1.8, 1.5], "range_without_RPBE": [2.1, 1.8, 1.5]}}, "from_the_gas": {"about": "Of an ideal gas that is trapped at every collision, and then either leaves or takes this step, on 15 sites a nm². It assumes a free way to where the path begins, which may be a ready hole in the layer, so the real chance may be orders of magnitude lower.", "collisions_per_site_and_s_at_10_Pa": [14000.0, 13000.0, 12000.0], "log10_chance_per_collision_if_the_way_in_is_free": {"rev-vdW-DF2": [-21.8, -18.6, -16.2], "r²SCAN+rVV10": [-20.1, -17.2, -15.0], "optB88-vdW": [-20.6, -17.5, -15.3], "RPBE": [-31.6, -26.6, -23.1], "range": [11.5, 9.4, 8.1], "range_without_RPBE": [1.7, 1.4, 1.2]}}}, "in_rev-vdW-DF2": {"apart": {"CH3OH*": "O to 1 Rh", "CH3*": "C to 1 Rh", "OH*": "O to 2 Rh"}, "along_the_path": {"before": {"eV_against_the_top_on_the_structures_mesh": -2.33, "parting_C1–O5_Å": 1.45, "bonded": "O to 1 Rh"}, "top": {"eV_against_the_top_on_the_structures_mesh": 0.0, "parting_C1–O5_Å": 2.33, "bonded": "O to 1 Rh"}, "after": {"eV_against_the_top_on_the_structures_mesh": -0.97, "parting_C1–O5_Å": 3.18, "bonded": "C to 1 Rh; O to 1 Rh"}}, "at_the_top": {"bonds_to_the_slab_Å": {"O5–Rh(s)": [1.99]}, "own_bonds_Å": {"C1–H2": 1.08, "C1–H3": 1.09, "C1–H4": 1.09, "O5–H6": 0.98}, "bader_charge_e": -0.01, "bader_charges_e": {"C1": 0.02, "H2": 0.13, "H3": 0.1, "H4": 0.09, "O5": -0.88, "H6": 0.54}, "work_function_eV": {"the_layer_alone": 6.73, "with_it": 5.88}, "wavenumbers_cm-1": "411i 123 146 173 207 263 414 428 588 648 835 1025 1355 1372 3017 3175 3225 3575", "to_the_nearest_spectators_Å": ["C1–O(l) 2.65", "C1–O(l) 2.82", "O5–O(l) 2.99"], "structure_Å": "C1 0.00 0.00 2.65; H2 -0.62 -0.87 2.84; H3 -0.16 0.91 3.22; H4 1.02 -0.17 2.31; O5 -2.09 0.63 1.85; H6 -2.11 1.56 2.17; Rh(s) -2.18 0.66 -0.14; O(l) 0.41 2.13 1.14; O(l) 0.50 -2.32 1.13; O(l) -2.17 -2.27 1.14"}}, "run_times": ["a search for a fragment's layers with the learned potential PET-MAD (84 atoms): 712 s on 16 vCPUs (AMD EPYC).", "anneals by molecular dynamics, and relaxations with a learned potential, and not DFT (76 atoms): 110 s on one shared H100.", "relaxations with a learned potential, and not DFT (76 atoms): 1 s on one shared H100.", "rev-vdW-DF2 relaxation of a slab in our DFT code, 4 runs (76 atoms): 27 to 43 s each on 16 vCPUs (AMD EPYC).", "rev-vdW-DF2 single point on a slab in our DFT code, with a search for lower electronic states, 4 runs (76 to 82 atoms): 28 to 351 s each on 16 vCPUs (AMD EPYC).", "a search for a fragment's poses with the learned potential PET-MAD (70 atoms): 238 s on 16 vCPUs (AMD EPYC).", "a search for a step's saddles with the learned potential PET-MAD, 2 runs (70 to 82 atoms): 1,221 to 1,313 s each on 16 vCPUs (AMD EPYC).", "a search for a fragment's poses among spectators with the learned potential PET-MAD (82 atoms): 383 s on 16 vCPUs (Intel Xeon).", "rev-vdW-DF2 search for a saddle and its ends in our DFT code, with the learned potential PET-MAD choosing the steps (82 atoms): 697 s on 16 vCPUs (AMD EPYC).", "r²SCAN+rVV10 single point on a slab in our DFT code, with a search for lower electronic states, 2 runs (76 to 82 atoms): 174 to 192 s each on 16 vCPUs (AMD EPYC).", "optB88-vdW single point on a slab in our DFT code, with a search for lower electronic states, 2 runs (76 to 82 atoms): 63 to 83 s each on 16 vCPUs (AMD EPYC, Intel Xeon).", "RPBE single point on a slab in our DFT code, with a search for lower electronic states, 2 runs (76 to 82 atoms): 41 to 56 s each on 16 vCPUs (AMD EPYC).", "rev-vdW-DF2 force constants of an adsorbate by finite differences in our DFT code (82 atoms): 1,826 s on 16 vCPUs (Intel Xeon)."]}